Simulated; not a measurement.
{"formula": "Rb2SiP4O13", "space_group": "P-1", "property": "electronic permittivity and Born charges", "method": {"name": "HSE06 perturbation theory, with the ions held, on the structure from r²SCAN", "program": "dft", "known_error": "In our tests of HSE06 on 19 crystals without moments, the electronic permittivity was typically 2% from the measured one, and at worst 35% too low."}, "notes": ["The indices and the reflectance, at normal incidence, hold well below the gap and above the vibrations, and the polarisability is by Clausius and Mossotti's relation. A single permittivity is a mean over directions, and the single index and the reflectance follow from the mean electronic permittivity. The principal indices are listed lowest first, and the birefringence is their spread.", "Tensors have x along a and y in the plane of a and b, and a Born tensor is that of the atom at its site's listed position, with a row for each direction of the field. An element's sites are numbered in the structure's order.", "The structure's stability wasn't tested in HSE06.", "The remaining notes are on the crystal's structure and ground state.", "The gap in r²SCAN is typically 20 to 30% too narrow, by our tests."], "values": {"electronic_permittivity": 2.35, "refractive_index": 1.53, "principal_refractive_indices": [1.522, 1.532, 1.544], "birefringence": 0.022, "reflectance_below_the_gap": 0.044, "electronic_polarisability_Å3_per_formula_unit": 20.7, "electronic_permittivity_tensor": [[2.36, -0.02, 0], [-0.02, 2.35, 0.02], [0, 0.02, 2.33]], "born_charges_e": [{"site": "Rb1", "mean": 1.28, "tensor": [[1.28, -0.02, 0.02], [-0.02, 1.13, -0.03], [-0.02, -0.01, 1.45]]}, {"site": "Rb2", "mean": 1.3, "tensor": [[1.31, -0.01, 0.01], [-0.01, 1.1, -0.03], [0.01, 0.04, 1.49]]}, {"site": "Si", "mean": 4.06, "tensor": [[4.71, 0.16, -0.58], [0.4, 4.38, 0.39], [0.1, 0.07, 3.08]]}, {"site": "P1", "mean": 3.48, "tensor": [[3.17, -0.23, 0.03], [-0.15, 4.01, -0.29], [-0.02, 0.21, 3.25]]}, {"site": "P2", "mean": 3.4, "tensor": [[3.23, -0.03, -0.09], [-0.49, 3.96, 0.34], [0.24, -0.34, 3.02]]}, {"site": "P3", "mean": 3.44, "tensor": [[3.61, -0.17, 0.42], [-0.1, 3.29, 0.19], [-0.04, 0.26, 3.43]]}, {"site": "P4", "mean": 3.37, "tensor": [[3.58, -0.22, 0.46], [-0.14, 3.27, -0.06], [-0.08, 0.18, 3.27]]}, {"site": "O1", "mean": -1.71, "tensor": [[-1.24, 0.74, 0.57], [0.9, -2.54, -0.87], [0.4, -0.5, -1.36]]}, {"site": "O2", "mean": -1.61, "tensor": [[-1.6, -0.56, 0.23], [-0.69, -2.15, 0.39], [0.09, 0.24, -1.07]]}, {"site": "O3", "mean": -1.66, "tensor": [[-1.4, -0.52, 0.01], [-0.54, -2.52, 0.14], [-0.12, 0.18, -1.05]]}, {"site": "O4", "mean": -1.67, "tensor": [[-2.38, 0.58, 0.47], [0.51, -1.36, -0.32], [0.36, -0.27, -1.27]]}, {"site": "O5", "mean": -1.65, "tensor": [[-2.09, -0.59, -0.49], [-0.63, -1.6, -0.37], [-0.44, -0.28, -1.26]]}, {"site": "O6", "mean": -1.31, "tensor": [[-1.1, -0.08, 0.16], [0.01, -1.31, 0.25], [0.1, 0.32, -1.53]]}, {"site": "O7", "mean": -1.68, "tensor": [[-2.36, 0.59, 0.46], [0.57, -1.37, -0.41], [0.36, -0.31, -1.31]]}, {"site": "O8", "mean": -1.43, "tensor": [[-1.25, 0.07, 0.02], [0.07, -1.21, -0.39], [0.1, -0.44, -1.82]]}, {"site": "O9", "mean": -1.67, "tensor": [[-2.11, -0.55, -0.53], [-0.58, -1.61, -0.33], [-0.42, -0.26, -1.31]]}, {"site": "O10", "mean": -1.36, "tensor": [[-1.15, 0.06, 0.28], [0.08, -1.21, 0.05], [0.28, 0.01, -1.71]]}, {"site": "O11", "mean": -1.61, "tensor": [[-1.36, 0.28, -0.78], [0.26, -1.47, 0.8], [-0.53, 0.56, -2.0]]}, {"site": "O12", "mean": -1.35, "tensor": [[-1.22, 0.05, -0.02], [0.05, -1.12, -0.24], [0.12, -0.32, -1.73]]}, {"site": "O13", "mean": -1.62, "tensor": [[-1.6, 0.47, -0.66], [0.52, -1.68, 0.82], [-0.48, 0.66, -1.58]]}]}, "structure": {"cell": {"a": 4.865, "b": 7.73, "c": 15.182, "alpha": 84.41, "beta": 83.92, "gamma": 81.97}, "sites": [["Rb", "2i", 0.172, 0.2464, 0.4884], ["Rb", "2i", 0.226, 0.1883, 0.9704], ["Si", "2i", 0.0469, 0.4343, 0.2412], ["P", "2i", 0.1745, 0.9108, 0.6924], ["P", "2i", 0.1826, 0.8131, 0.2118], ["P", "2i", 0.3945, 0.7188, 0.8501], ["P", "2i", 0.4851, 0.5839, 0.3368], ["O", "2i", 0.0141, 0.1016, 0.7081], ["O", "2i", 0.0408, 0.2166, 0.2899], ["O", "2i", 0.0536, 0.653, 0.1933], ["O", "2i", 0.2036, 0.4871, 0.6715], ["O", "2i", 0.2196, 0.5812, 0.8266], ["O", "2i", 0.2303, 0.937, 0.134], ["O", "2i", 0.2965, 0.3582, 0.1555], ["O", "2i", 0.3029, 0.7934, 0.936], ["O", "2i", 0.3138, 0.448, 0.3096], ["O", "2i", 0.3214, 0.922, 0.6027], ["O", "2i", 0.3721, 0.8739, 0.77], ["O", "2i", 0.3846, 0.6497, 0.424], ["O", "2i", 0.4584, 0.7433, 0.2578]], "relaxed_in": "r²SCAN", "starting_structure": "a measured one from the Crystallography Open Database"}, "ground_state": {"method": "r²SCAN", "program": "dft", "energy_above_hull_meV_per_atom": 0, "magnetic_order": "none"}, "run_times": {"this_property": ["HSE06 single point (40 atoms, 6 k-points): 27 s on 16 vCPUs (Intel Xeon).", "HSE06 DFPT permittivity and Born charges with their ground state (40 atoms, 6 k-points, further k-points of its own for the field's response): 4.1 min on 16 vCPUs (Intel Xeon).", "Together these used 73 vCPU-minutes."]}}